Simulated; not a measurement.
{"formula": "RbV2Br8", "space_group": "P-1", "property": "electric field gradients and quadrupole couplings", "method": {"name": "r²SCAN+U+rVV10 (U = 1 eV on V)", "program": "dft", "known_error": "In our tests on 74 crystals, none a known magnet or with a U, 83 quadrupole couplings lay typically 10% from the measured ones, but small ones can be far off, and in four salts with nearly degenerate d orbitals Fe's Mössbauer splittings were mostly 1.6 to 3 times too large."}, "notes": ["The gradients are for atoms at rest. Vzz is the tensor's principal value of largest size. A coupling is the size of eQVzz/h, for the isotope's tabulated quadrupole moment Q (Stone, IAEA, INDC(NDS)-0833, 2021). A site's number counts its element's sites in the structure's order.", "The gradients are those of the magnetic state, whose order, uneven filling of the orbitals or slight distortion can give a site a gradient or an asymmetry that the structure's symmetry forbids. Where it makes a site's atoms differ, the largest is given. An NQR line leaves out the hyperfine field of that order, which would split it.", "The remaining notes are on the crystal's structure and ground state.", "r²SCAN+U+rVV10 can choose the wrong magnetic order, or give one to a crystal that really has none.", "With a U, an order of the d orbitals can distort a crystal far more than it really does."], "caution": "Some of these results are doubtful; see the notes after them.", "structure": {"cell": {"a": 7.384, "b": 10.02, "c": 10.87, "alpha": 77.54, "beta": 86.24, "gamma": 82.27}, "sites": [["Rb", "2i", 0.2484, 0.1993, 0.3045], ["V", "2i", 0.2217, 0.6722, 0.4761], ["V", "2i", 0.2955, 0.8002, 0.9883], ["Br", "2i", 0.0634, 0.2251, 0.6038], ["Br", "2i", 0.0713, 0.6559, 0.0356], ["Br", "2i", 0.1601, 0.5777, 0.6897], ["Br", "2i", 0.2479, 0.9697, 0.1061], ["Br", "2i", 0.2829, 0.9091, 0.7777], ["Br", "2i", 0.3412, 0.5157, 0.3496], ["Br", "2i", 0.412, 0.8497, 0.456], ["Br", "2i", 0.4218, 0.332, 0.9818]], "relaxed_in": "r²SCAN+U+rVV10 (U = 1 eV on V)", "starting_structure": "a calculated one from the Alexandria database"}, "values": {"sites": {"Rb": {"Vzz_1e21_V_per_m2": -1.99, "asymmetry": 0.79, "isotope": "87Rb", "quadrupole_coupling_size_MHz": 6.42, "highest_NQR_line_MHz": 3.53}, "V1": {"Vzz_1e21_V_per_m2": 1.03, "asymmetry": 0.61, "isotope": "51V", "quadrupole_coupling_size_MHz": 1.29, "highest_NQR_line_MHz": 0.266}, "V2": {"Vzz_1e21_V_per_m2": 5.05, "asymmetry": 0.26, "isotope": "51V", "quadrupole_coupling_size_MHz": 6.35, "highest_NQR_line_MHz": 1.35}, "Br1": {"Vzz_1e21_V_per_m2": 18.7, "asymmetry": 0.34, "Vzz_axis": "towards a neighbouring V", "isotope": "79Br", "quadrupole_coupling_size_MHz": 140, "highest_NQR_line_MHz": 71.1}, "Br2": {"Vzz_1e21_V_per_m2": 18.2, "asymmetry": 0.64, "Vzz_axis": "towards a neighbouring V", "isotope": "79Br", "quadrupole_coupling_size_MHz": 136, "highest_NQR_line_MHz": 72.3}, "Br3": {"Vzz_1e21_V_per_m2": 17.2, "asymmetry": 0.21, "Vzz_axis": "towards a neighbouring V", "isotope": "79Br", "quadrupole_coupling_size_MHz": 128, "highest_NQR_line_MHz": 64.5}, "Br4": {"Vzz_1e21_V_per_m2": 19.1, "asymmetry": 0.42, "Vzz_axis": "towards a neighbouring V", "isotope": "79Br", "quadrupole_coupling_size_MHz": 143, "highest_NQR_line_MHz": 73.5}, "Br5": {"Vzz_1e21_V_per_m2": 18.1, "asymmetry": 0.4, "Vzz_axis": "towards a neighbouring V", "isotope": "79Br", "quadrupole_coupling_size_MHz": 135, "highest_NQR_line_MHz": 69.3}, "Br6": {"Vzz_1e21_V_per_m2": 18.1, "asymmetry": 0.12, "Vzz_axis": "towards a neighbouring V", "isotope": "79Br", "quadrupole_coupling_size_MHz": 135, "highest_NQR_line_MHz": 67.9}, "Br7": {"Vzz_1e21_V_per_m2": 18.6, "asymmetry": 0.2, "Vzz_axis": "towards a neighbouring V", "isotope": "79Br", "quadrupole_coupling_size_MHz": 138, "highest_NQR_line_MHz": 69.7}, "Br8": {"Vzz_1e21_V_per_m2": 18.0, "asymmetry": 0.52, "Vzz_axis": "towards a neighbouring V", "isotope": "79Br", "quadrupole_coupling_size_MHz": 134, "highest_NQR_line_MHz": 70.1}}}, "ground_state": {"method": "r²SCAN+U+rVV10", "program": "dft", "energy_above_hull_meV_per_atom": 108, "magnetic_order": "ferromagnetic"}, "notes_on_the_results": {"notes": ["By Löwdin's projections, Br1's p orbital along the axis of Vzz holds 1.65 electrons, and the two across it 1.88 each on average; Br4's p orbital along the axis of Vzz holds 1.66 electrons, and the two across it 1.86 each on average; Br7's p orbital along the axis of Vzz holds 1.68 electrons, and the two across it 1.89 each on average. These counts move charge from anions to cations, so they compare only between sites with like neighbours, and to about 0.03 electron. In our tests such counts followed large changes of a gradient, but not always those of about 10%.", "At Rb, V1 and V2, a coarser mesh of k-points may change the gradient by up to a quarter, or by 0.04 × 10²¹ V/m² where it is small.", "The remaining notes are on the crystal's structure and ground state.", "The crystal's relaxation began in space group C2/m with 11 atoms in the primitive cell, and didn't keep that symmetry.", "The electrons with a U may settle in several states, and this is the lowest that a search found in this cell.", "The ground state's Fermi level lies about 0.2 eV below a gap of about 1.1 eV, with 2 holes between them for every 22 atoms.", "The crystal comes out as a metal with its U, which suits insulators: a U favours moments, and an order of charges or orbitals that would open a gap can be missed."]}, "run_times": {"this_property": ["r²SCAN+U+rVV10 single point with electric field gradients (44 atoms, 75 k-points, spin-polarised): 7.8 min on 32 vCPUs (Intel Xeon).", "r²SCAN+U+rVV10 single point with electric field gradients (44 atoms, 40 k-points, spin-polarised): 8.9 min on 16 vCPUs (Intel Xeon).", "r²SCAN+U+rVV10 single point (44 atoms, 72 k-points, spin-polarised): 9.3 min on 32 vCPUs (Intel Xeon).", "Together these used 12 vCPU-hours."]}}